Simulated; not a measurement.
{"formula": "HgZnS2", "space_group": "Pmc2_1", "property": "large polarons", "method": {"name": "r²SCAN, by Fröhlich's model and Feynman's solution of it, from the band masses, the Born charges and the vibrations at Γ", "program": "dft", "known_error": "In our tests on six simple semiconductors and halides, the electrons' coupling lay within 20% of the value that follows from measurements in five (listed by Devreese, arXiv:cond-mat/0004497) and was half of it in CuCl (whose measured phonon we took from memory), and holes, edges of d or f bands and compounds of Pb, Bi or Po weren't tested."}, "notes": ["Spin–orbit coupling is left out. Where an edge is made of the levels of Hg, other than s levels, it can change that carrier's mass severalfold, and the other values change with the mass.", "Masses are in electron masses, at the polar phonons' energy from each band edge, and α is the Fröhlich coupling. The model leaves out short-range forces, which can trap a carrier whatever its α."], "caution": "Some of these results are doubtful; see the notes after them.", "structure": {"cell": {"a": 3.951, "b": 6.954, "c": 6.565}, "sites": [["Hg", "2a", 0, 0.1729, 0], ["Zn", "2b", 0.5, 0.3378, 0.4914], ["S", "2a", 0, 0.1808, 0.3885], ["S", "2b", 0.5, 0.3565, 0.847]], "relaxed_in": "r²SCAN", "starting_structure": "a calculated one from the Alexandria database"}, "values": {"electron_frohlich_coupling": 0.578, "electron_polaron_binding_meV": 16, "electron_polaron_mass_m_e": 0.13, "hole_frohlich_coupling": 1.27, "hole_polaron_binding_meV": 35, "hole_polaron_mass_m_e": 0.72, "mean_longitudinal_polar_phonon_meV": 27}, "ground_state": {"method": "r²SCAN", "program": "dft", "energy_above_hull_meV_per_atom": 29, "magnetic_order": "none"}, "notes_on_the_results": {"notes": ["ε∞ is 6.86 and ε₀ is 13.4, and 1/ε∞ − 1/ε₀, as a mean over directions, is 0.0711. The longitudinal polar modes that screen most lie between 9 and 40 meV. One mean stands for them only roughly.", "Electrons, at Γ: the conductivity mass is 0.12, and α uses ⟨√m⟩² = 0.12. Summed over the polar modes, α is 0.58, and with a mean phonon of 27 meV the length √(ħ/2mω) is 34.9 Å. The polaron is bound by 15.5 meV, and its mass is 0.13.", "Holes, at Γ: the conductivity mass is 0.50, and α uses ⟨√m⟩² = 0.61. Summed over the polar modes, α is 1.27, and with a mean phonon of 27 meV the length √(ħ/2mω) is 15.1 Å. The polaron is bound by 35.4 meV, and its mass is 0.72. With the band's anisotropy, the coupling adds to the polaron's mass, to first order, as α = 1.99 would in a round band. By direction and band, the masses run from about 0.12 to 1.5 or more, so one mass stands for them only roughly. The band is no ellipsoid, and by a rough estimate its warping could change the polaron's mass by a tenth to a fifth.", "Each band within 0.12 eV of an edge is calculated out to 0.4 Å⁻¹ from it, and interpolated smoothly between the calculated directions. The conductivity mass is from the carriers' mean squared speed in those bands, by Boltzmann's weights. Their kT is set to two fifths of the phonons' energy, so that a parabolic band's current would be carried at that energy.", "For the coupling and the range of masses, a band is taken as a parabola in each direction, which understates α and the polaron's mass where it flattens further out. Where it doesn't reach the phonons' energy, the parabola is fitted where it comes nearest to that, and is rough. In the coupling, a split-off band counts by its Boltzmann factor at 300 K, or is left out if it's over 0.04 eV away and flat in some direction. A polaron's mass is the conductivity mass times the factor that Feynman's whole solution gives for the ellipsoid that best fits its band.", "With so narrow a calculated gap, ε∞ and a light band's mass can be far off, and the polarons' values with them.", "The remaining notes are on the crystal's structure and ground state.", "Without spin–orbit coupling, a narrow gap in r²SCAN of a compound of Sb, Te, Hg or Tl can be too wide as well as too narrow."]}, "run_times": {"this_property": ["r²SCAN DFPT Γ-point phonons, permittivity and Born charges with their ground state (8 atoms, 128 k-points, 686-point k-mesh for the density and further k-points of its own for the field's response): 4.2 min on 16 vCPUs (Intel Xeon).", "r²SCAN single point with band energies (8 atoms, 128 k-points, bands at 56 k-points): 25 s on 4 vCPUs (Intel Xeon).", "Together these used 68 vCPU-minutes."]}}